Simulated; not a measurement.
{"formula": "TiOs3Be8", "space_group": "P3m1", "property": "electric field gradients and quadrupole couplings", "method": {"name": "r²SCAN", "program": "dft", "known_error": "These runs use's own PAW data, which differ from the ground state's."}, "notes": ["The gradients are for atoms at rest. Vzz is the tensor's principal value of largest size. A coupling is the size of eQVzz/h, for the isotope's tabulated quadrupole moment Q (Stone, IAEA, INDC(NDS)-0833, 2021). A site's number counts its element's sites in the structure's order.", "Spin–orbit coupling is left out, which can move the gradients at and beside Os. In our tests it moved some heavy elements' by next to nothing, and Bi's in Bi₂Se₃ by over half."], "values": {"sites": {"Ti": {"Vzz_1e21_V_per_m2": -1.74, "asymmetry": 0.0, "isotope": "49Ti", "quadrupole_coupling_size_MHz": 10.4, "highest_NQR_line_MHz": 2.22}, "Os1": {"Vzz_1e21_V_per_m2": -5.26, "asymmetry": 0.0, "Vzz_axis": "along c (towards a neighbouring Ti)", "isotope": "189Os", "quadrupole_coupling_size_MHz": 109, "highest_NQR_line_MHz": 54.7}, "Os2": {"Vzz_1e21_V_per_m2": -10.2, "asymmetry": 0.0, "Vzz_axis": "along c (towards a neighbouring Os)", "isotope": "189Os", "quadrupole_coupling_size_MHz": 213, "highest_NQR_line_MHz": 107}, "Os3": {"Vzz_1e21_V_per_m2": 0.16, "asymmetry": 0.0, "Vzz_axis": "along c (towards a neighbouring Os)", "isotope": "189Os", "quadrupole_coupling_size_MHz": 3.32, "highest_NQR_line_MHz": 1.66}, "Be1": {"Vzz_1e21_V_per_m2": 0.01}, "Be2": {"Vzz_1e21_V_per_m2": 0.14, "asymmetry": 0.0, "isotope": "9Be", "quadrupole_coupling_size_MHz": 0.176, "highest_NQR_line_MHz": 0.088}, "Be3": {"Vzz_1e21_V_per_m2": 0.06, "asymmetry": 0.25, "isotope": "9Be", "quadrupole_coupling_size_MHz": 0.076, "highest_NQR_line_MHz": 0.038}, "Be4": {"Vzz_1e21_V_per_m2": -0.07, "asymmetry": 0.41, "isotope": "9Be", "quadrupole_coupling_size_MHz": 0.084, "highest_NQR_line_MHz": 0.043}}}, "structure": {"cell": {"a": 4.346, "c": 7.127}, "sites": [["Ti", "1a", 0, 0, 0], ["Os", "1a", 0, 0, 0.3651], ["Os", "1b", "1/3", "2/3", 0.4978], ["Os", "1b", "1/3", "2/3", 0.8769], ["Be", "1c", "2/3", "1/3", 0.4348], ["Be", "1c", "2/3", "1/3", 0.9306], ["Be", "3d", 0.496, 0.504, 0.1913], ["Be", "3d", 0.8348, 0.1652, 0.679]], "relaxed_in": "r²SCAN", "starting_structure": "a calculated one from the Alexandria database"}, "ground_state": {"method": "r²SCAN", "program": "dft", "energy_above_hull_meV_per_atom": 17, "magnetic_order": "none"}, "notes_on_the_results": {"notes": ["By Löwdin's projections in the DFT code, Os1's d orbitals hold 6.81 electrons, and dxy + dx²−y² − (dxz + dyz)/2 − dz² is −0.15, with z along the axis of Vzz; Os2's d orbitals hold 6.82 electrons, and dxy + dx²−y² − (dxz + dyz)/2 − dz² is −0.11, with z along the axis of Vzz; Os3's d orbitals hold 6.85 electrons, and dxy + dx²−y² − (dxz + dyz)/2 − dz² is +0.11, with z along the axis of Vzz. These counts move charge from anions to cations, so they compare only between sites with like neighbours, and to about 0.03 electron. A positive imbalance makes Vzz more positive, but uneven p orbitals, which aren't counted, often outweigh it.", "At Ti, Be1, Be2, Be3 and Be4, a coarser mesh of k-points may change the gradient by up to a quarter, or by 0.04 × 10²¹ V/m² where it is small.", "We haven't compared a gradient at Os1, Os2 and Os3 with measurement, so the known error doesn't cover it.", "At Be1 the asymmetry comes out as 0.00, and 9Be's coupling and highest NQR line as 0.013 and 0.006 MHz. Only Vzz is given as a value, and it shows only that the gradient is near zero, since in a metal so small a one may be mostly the k-mesh's noise."]}, "run_times": {"this_property": ["r²SCAN single point with electric field gradients (12 atoms, 1,944 k-points): 87 s on 4 vCPUs (Intel Xeon).", "r²SCAN single point with electric field gradients on a coarser k-mesh as a check (12 atoms, 972 k-points): 24 s on 4 vCPUs (Intel Xeon).", "r²SCAN single point (12 atoms, 972 k-points): 38 s on 4 vCPUs (Intel Xeon).", "Together these used 9.9 vCPU-minutes."]}}